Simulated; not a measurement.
{"formula": "Ba4Y2Cu7O15", "space_group": "Cmmm", "property": "Bader charges", "method": {"name": "r²SCAN, with Bader's analysis of the density", "program": "our DFT code", "known_error": "In our tests on over 100 crystals, our DFT code's and VASP's mean charges of an element differed by 0.01 e in the median, and by about 0.3 e at most, in perchlorates, where our DFT code's match a calculation with all the electrons."}, "notes": ["Sites are numbered by element in the order of the structure's list, and are given only where an element's atoms differ by 0.05 e or more.", "A Bader charge is not an oxidation state: in a salt it's usually smaller, and in an alloy it also counts how the atoms share the space.", "Our own script averages the atoms' charges, and gives any maximum of the density on a bond between two like atoms of a non-metal or metalloid to those atoms.", "Electrons between the atoms, as in an electride, count as an atom's unless the density has a maximum there.", "The remaining notes are on the crystal's structure and ground state.", "Without a U, r²SCAN can turn an insulating oxide or halide with moments into a metal.", "r²SCAN can give a metal moments that are too large, or that the real one lacks, and can choose the wrong order."], "values": {"mean_charges_e": {"Ba": 1.56, "Y": 2.24, "Cu": 1.11, "O": -1.23}, "charges_of_unlike_sites_e": {"Cu1": 1.07, "Cu2": 1.1, "Cu3": 1.12, "Cu4": 1.13, "O1": -1.16, "O2": -1.28, "O3": -1.27, "O4": -1.27, "O5": -1.28, "O6": -1.08, "O7": -1.24, "O8": -1.24}, "mean_basin_volumes_Å3": {"Ba": 22.0, "Y": 11.8, "Cu": 10.8, "O": 12.4}}, "structure": {"cell": {"a": 3.84, "b": 50.341, "c": 3.864}, "sites": [["Ba", "4i", 0, 0.042, 0], ["Ba", "4i", 0, 0.188, 0], ["Y", "4i", 0, 0.1152, 0], ["Cu", "2c", 0.5, 0, 0.5], ["Cu", "4j", 0, 0.27, 0.5], ["Cu", "4j", 0, 0.3518, 0.5], ["Cu", "4j", 0, 0.4182, 0.5], ["O", "2b", 0.5, 0, 0], ["O", "4i", 0, 0.3558, 0], ["O", "4i", 0, 0.4125, 0], ["O", "4j", 0, 0.0869, 0.5], ["O", "4j", 0, 0.1434, 0.5], ["O", "4j", 0, 0.2328, 0.5], ["O", "4j", 0, 0.3061, 0.5], ["O", "4j", 0, 0.4632, 0.5]], "relaxed_in": "r²SCAN", "starting_structure": "a calculated one from the Materials Project"}, "ground_state": {"method": "r²SCAN", "program": "our DFT code", "energy_above_hull_meV_per_atom": 4, "magnetic_order": "antiferromagnetic"}, "run_times": {"this_property": ["Our DFT code, r²SCAN single point with Bader charges (56 atoms, 128 k-points, spin-polarised): 4.5 min on 16 vCPUs (AMD EPYC)."]}}